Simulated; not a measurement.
{"formula": "K4HgAs2", "space_group": "R-3m", "property": "refractive index and optical absorption", "method": {"name": "r²SCAN+rVV10 by independent particles, moved to HSE06's gap, without excitons, local fields, phonons or spin–orbit coupling", "program": "dft", "known_error": "In our tests on 54 crystals with direct gaps over 1.2 eV, it missed the refractive index measured below the gap by 3% on average, while Abbe numbers were about a quarter too high, and absorption near the edge was often only half the measured."}, "notes": ["If p, d or f levels of Hg form a band edge, spin–orbit coupling mixes them, which can brighten a weak or forbidden transition, though not one that parity forbids, and can shrink the spread between polarisations.", "The onsets share the error of HSE06's gap. In our tests on 150 semiconductors to which it gave 1 to 4 eV, HSE06 missed the measured gap by 0.3 eV on average, and was up to about 1 eV too narrow in ionic ones.", "The remaining notes are on the crystal's structure and ground state.", "Without spin–orbit coupling, a narrow gap in r²SCAN+rVV10 of a compound of Sb, Te, Hg or Tl can be too wide as well as too narrow."], "caution": "Some of these results are doubtful; see the notes after them.", "structure": {"cell": {"a": 5.7, "c": 27.749}, "sites": [["K", "6c", 0, 0, 0.2073], ["K", "6c", 0, 0, 0.3878], ["Hg", "3a", 0, 0, 0], ["As", "6c", 0, 0, 0.0894]], "relaxed_in": "r²SCAN+rVV10", "starting_structure": "a measured one from the Crystallography Open Database"}, "values": {"refractive_index_at_long_wavelengths": 2.35, "electronic_permittivity": 5.54, "refractive_index_at_589_nm": 2.95, "refractive_index_at_589_nm_by_polarisation": {"across c": 2.41, "along c": 3.8}, "birefringence_at_long_wavelengths": 0.755, "birefringence_at_589_nm": 1.384, "abbe_number": null, "onset_of_direct_absorption_at_1_per_μm_eV": 2.08, "onset_above_band_gap_eV": 0.66, "onset_of_direct_absorption_at_10_per_μm_eV": 2.46, "direct_absorption_at_589_nm_per_μm": 1.1, "efficiency_of_an_ideal_solar_cell_0.5_μm_thick_by_direct_absorption_percent": 16.8}, "ground_state": {"method": "r²SCAN+rVV10", "program": "dft", "energy_above_hull_meV_per_atom": 0, "magnetic_order": "none"}, "notes_on_the_results": {"notes": ["Every transition is moved up by 0.35 eV, which makes the least direct gap 1.49 eV, as in HSE06. The band gap in HSE06 is 1.42 eV, and without phonons nothing is absorbed between the two.", "The transition across r²SCAN+rVV10's least direct gap, at Γ, is forbidden or nearly so: its Kane energy 2|p|²/m is under 0.01 eV. The first transition at that point whose mean Kane energy is 1 eV or more lies 0.67 eV higher.", "Direct absorption that is under 1 per μm, but can still matter in a thick piece, begins at the least direct gap of 1.49 eV.", "Some polarisation reaches 1 per μm at 2.00 eV, and at 2.16 eV all of them do, a spread of 0.16 eV. By axis, it is first reached at 2.00 eV across c and 2.16 eV along c.", "Up to 8 eV, the mean ε₂, smoothed, has peaks of 8.3 at 2.8 eV, 6.7 at 3.6 eV, 6.5 at 4.6 eV and 3.9 at 6.2 eV.", "Light of 589 nm lies above the direct gap, so the index there is the real part of a complex one, which we haven't tested and which can change fast with the wavelength. The mean index rises by 0.7576 from 656 to 486 nm, for an Abbe number of 2.6, which doesn't count, since the crystal absorbs at or near those wavelengths.", "Sunlight (AM1.5G) offers 32.0 mA/cm² above the band gap of 1.42 eV, of which a film 500 nm thick on a mirror, with no reflection at its front, absorbs 16.5 by direct transitions. With only the radiative loss of a perfect absorber with that gap, a film's efficiency would be 16.8%.", "Spin–orbit coupling, which is left out, narrows the least direct gap by 0.08 eV, and may move the onsets by as much."]}, "run_times": {"this_property": ["HSE06 single point with band energies (7 atoms, 64 k-points, bands at 2 k-points): 22 s on 16 vCPUs (AMD EPYC).", "r²SCAN+rVV10 single point with independent-particle optics, 2 runs (7 atoms, 64 k-points): 17 s (1 k-point for the optics, 13 empty bands) and 5.7 min (45 empty bands) on 4 vCPUs (AMD EPYC).", "Together these used 30 vCPU-minutes."]}}